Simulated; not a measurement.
{"formula": "RbCuH2", "space_group": "Fddd", "property": "spin–orbit splittings at the band edges", "method": {"name": "r²SCAN with spin–orbit coupling", "program": "dft", "known_error": "In our tests on 11 semiconductors with no atom heavier than tellurium, r²SCAN's split-off energies were typically 5% under the measured ones (in Carrier and Wei, arXiv:cond-mat/0403409), while its gaps are usually too narrow, and its spin splittings have had only one test against measurement (Sakano et al., arXiv:1205.3005)."}, "notes": ["The bands, and so the gap, were made self-consistent with spin–orbit coupling, with no atom moved.", "The crystal has an inversion, which with time reversal keeps every level twofold, so no band's spins are split.", "Coordinates of k are in the reciprocal axes of the conventional cell.", "The remaining notes are on the crystal's structure and ground state.", "The gap in r²SCAN is typically 20 to 30% too narrow, by our tests."], "values": {"r²SCAN_gap_without_the_coupling_eV": 1.71, "r²SCAN_gap_with_the_coupling_eV": 1.71, "valence_top_at": "near k = (0.53, 0, 0)", "conduction_bottom_at": "near k = (0.5, 0, 0)", "valence_spin_splitting_meV": 0, "valence_spin_splitting_coefficient_α_eV_Å": 0, "conduction_spin_splitting_meV": 0, "conduction_spin_splitting_coefficient_α_eV_Å": 0}, "structure": {"origin_choice": 2, "cell": {"a": 4.662, "b": 11.519, "c": 20.807}, "sites": [["Rb", "16g", 0.125, 0.125, 0.2973], ["Cu", "8a", 0.125, 0.125, 0.125], ["Cu", "8b", 0.125, 0.125, 0.625], ["H", "32h", 0.1234, 0.2963, 0.4162]], "relaxed_in": "r²SCAN", "starting_structure": "a guess, made by putting other elements into another crystal's structure, and relaxing or resizing it with learned potentials"}, "ground_state": {"method": "r²SCAN", "program": "dft", "energy_above_hull_meV_per_atom": 0, "magnetic_order": "none"}, "notes_on_the_results": {"notes": ["Without the coupling, neither edge is a threefold level that lies clear of the other bands, so no split-off energy is given."]}, "run_times": {"this_property": ["r²SCAN+SOC single point with band energies (16 atoms, 48 k-points, with a search for the band edges over many further k-points): 16 s on 16 vCPUs (Intel Xeon)."]}}